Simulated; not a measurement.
{"formula": "Ca2MgPd3Sb4", "space_group": "P-4m2", "property": "optical response and colour of a metal", "method": {"name": "r²SCAN", "program": "dft", "known_error": "In our tests on 21 metals, its reflectance near 633 nm missed the measured one by 4 percentage points in the median, but by 19 to 28 in copper, TiN and AuAl₂, and in an earlier test by 38 in VN."}, "notes": ["The spectrum is that of independent particles, without local fields or spin–orbit coupling. The free electrons' damping isn't calculated, but taken as 0.1 eV. The transitions between bands are smeared by 0.1 eV, and their lifetimes, which would smooth peaks and dips, are left out.", "A reflectance is a flat surface's at normal incidence, and the colour is that of its mirror reflection in daylight. They and ε are means over polarisations. The film is free-standing and has that mean ε, and the sunlight is AM1.5G. The sphere is far smaller than the wavelength, and a value for a range is a mean over photon energy. The dip is the lowest clear local minimum from 390 to 750 nm, and its place is only rough.", "The lowest plasmon is taken as the first energy at which ε₁ rises through zero with an ε₂ under 2, or under 5 if that zero is sharp. The strongest peak of energy loss can lie far higher. Over 8 eV ε₁ often grazes zero, so the plasmon can be many eV wide, and another zero could have counted. Its energy hasn't been tested against measurement."], "structure": {"cell": {"a": 4.413, "c": 11.905}, "sites": [["Ca", "2g", 0, 0.5, 0.2498], ["Mg", "1a", 0, 0, 0], ["Pd", "1b", 0.5, 0.5, 0], ["Pd", "2g", 0, 0.5, 0.6345], ["Sb", "1c", 0.5, 0.5, 0.5], ["Sb", "1d", 0, 0, 0.5], ["Sb", "2g", 0, 0.5, 0.8549]], "relaxed_in": "r²SCAN", "starting_structure": "a calculated one from the Alexandria database"}, "values": {"unscreened_plasma_energy_of_free_electrons_eV": 3.35, "least_unscreened_plasma_energy_over_polarisations_eV": 1.94, "polarisation_of_plasmon_and_onset": "across c", "lowest_plasmon_eV": 13.34, "interband_onset_eV": null, "reflectance_percent": {"450 nm": 39, "550 nm": 35, "633 nm": 36, "650 nm": 38}, "permittivity_at_633_nm": {"ε1": 4.3, "ε2": 7.6}, "dip_in_reflectance": {"wavelength_nm": 590, "reflectance_percent": 31}, "interband_ε2": {"0.5 eV": 55, "0.75 eV": 31, "1 eV": 20, "1.25 eV": 15, "1.5 eV": 9.6, "2 eV": 7.5, "3 eV": 11, "5 eV": 7.5}, "colour_CIELAB": {"L*": 65, "a*": 0, "b*": -5, "C*": 5}, "sunlight_absorbed_by_an_opaque_piece_percent": 50, "daylight_through_a_10_nm_film_percent": 41, "width_of_hyperbolic_range_eV": 0.0, "absorption_of_a_small_sphere_in_water_um2_per_um3": {"400 to 700 nm": 17, "700 to 1350 nm": 9.1}, "mean_interband_ε2_from_800_to_2500_nm": 23}, "ground_state": {"method": "r²SCAN", "program": "dft", "energy_above_hull_meV_per_atom": 69, "magnetic_order": "none"}, "notes_on_the_results": {"notes": ["The free electrons' plasma energy is 3.35 eV (3.9 across c and 1.9 along c). The plasmon is given for light polarised across c, where the crystal conducts best. That polarisation's ε₁ first rises through zero at 1.98 eV, but with an ε₂ of 5.3 that is too damped to count as a plasmon. The lowest zero that is sharp, or has little loss, is the plasmon at 13.34 eV.", "Up to 8 eV, the mean ε₂ of the transitions between bands has a local peak of 12 at 3.7 eV. For light polarised across c, the ε₂ of the transitions between bands is already over 1 at 0.3 eV, the lowest energy that is looked at, so no onset is given. A clear window, in which it stays under 1 just above the plasmon, is looked for only where the plasmon lies under 5 eV.", "At 633 nm, by axis, ε is −0.30 + 5.3i across c and 13 + 12i along c. Depending on the polarisation, it reflects 33% across c and 41% along c, a contrast of 8 points.", "Between 0.5 and 5 eV, a small sphere of it in water absorbs with its most prominent peak at 1.81 eV, where its cross-section for each volume is 24 μm² per μm³ and ε is −2.8 + 5.8i for the polarisation that absorbs most. By 5 eV that cross-section has risen further, to 66. The sphere's plasmon needs ε₁ near −3.5 and a small ε₂.", "From 0.81 eV to 1.97 eV, ε₁ is negative for one polarisation and positive for another, and that is the widest of several such stretches. But to count as hyperbolic it has to be larger in size than ε₂ in both, and no such range is 0.05 eV wide. Within that stretch it comes nearest at 1.62 eV, where ε is −7.0 + 7.7i across c and 8.0 + 8.9i along c."]}, "run_times": {"this_property": ["r²SCAN single point with independent-particle optics (10 atoms, 256 k-points, 128-point k-mesh for the optics, 164 bands, k·p interpolation between the k-points): 1.9 min on 4 vCPUs (AMD EPYC)."]}}